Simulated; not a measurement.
{"formula": "Si5O(PO4)6", "space_group": "R-3", "property": "band gap under pressure", "method": {"name": "r²SCAN, from cells of slightly less and more volume with the shape and atoms relaxed, at 0 K", "program": "dft", "known_error": "In our tests of r²SCAN on nine mostly stiff crystals without moments, the gap's dE/d ln V was on average 1.0 eV from the measured one and its dE/dP 7 meV per GPa, though a soft crystal's error per GPa can be many times that."}, "notes": ["The remaining notes are on the crystal's structure and ground state.", "The gap in r²SCAN is typically 20 to 30% too narrow, by our tests."], "caution": "Some of these results are doubtful; see the notes after them.", "structure": {"cell": {"a": 7.868, "c": 24.196}, "sites": [["Si", "3a", 0, 0, 0], ["Si", "6c", 0, 0, 0.1799], ["Si", "6c", 0, 0, 0.4342], ["P", "18f", 0.0191, 0.2856, 0.9075], ["O", "3b", 0, 0, 0.5], ["O", "18f", 0.0206, 0.8188, 0.4101], ["O", "18f", 0.0647, 0.2092, 0.9593], ["O", "18f", 0.0804, 0.8742, 0.7783], ["O", "18f", 0.0828, 0.87, 0.1374]], "relaxed_in": "r²SCAN", "starting_structure": "a calculated one from the Materials Project"}, "values": {"gap_slope_with_pressure_meV_per_GPa": null, "gap_slope_with_log_volume_eV": null, "least_direct_gap_slope_with_log_volume_eV": null, "hydrostatic_bulk_modulus_GPa": 85.8}, "ground_state": {"method": "r²SCAN", "program": "dft", "energy_above_hull_meV_per_atom": 0, "band_gap_eV": 6.69, "magnetic_order": "none"}, "notes_on_the_results": {"notes": ["With 2% less and more volume (steps of 0.02 in ln V), and the shape and atoms relaxed, the pressure changes by +1.74 and −1.69 GPa, which is a bulk modulus of 85.8 GPa. Each 1% of volume changes a by 0.42% and c by 0.15%.", "The r²SCAN gap changes by +85 meV when squeezed and by −98 meV when stretched. Those make no single slope. The squeezed side alone gives a dE/d ln V of −4.26 eV and the stretched side −4.88, and neither counts as a result.", "The least direct gap changes by +85 meV when squeezed and by −98 meV when stretched. Those make no single slope. The squeezed side alone gives a dE/d ln V of −4.26 eV and the stretched side −4.88, and neither counts as a result."]}, "run_times": {"this_property": ["r²SCAN relaxation in a fixed cell, 5 runs (36 atoms, 100 k-points): from 12 s (2 steps) to 26 s (6 steps) on 16 vCPUs (AMD EPYC), summing to 99 s.", "r²SCAN single point with band energies, 3 runs (36 atoms, 25 k-points): from 7 s (bands at 14 k-points) to 10 s (bands at 30 k-points) on 16 vCPUs (AMD EPYC), summing to 25 s.", "Together these used 33 vCPU-minutes."]}}